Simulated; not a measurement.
{"formula": "Tl2MnGaSe4", "space_group": "I-4", "property": "magnetic ground state among collinear orders", "method": {"name": "r²SCAN+rVV10", "program": "dft", "known_error": "On insulators without a U in our tests, it told rightly whether a magnet has a net moment or is an antiferromagnet in 124 of 135, missed measured ordered moments by 0.4 μB on average, and gave an order to 9 of 22 that really have none. Its competing phases and elements may have used any of our builds. Put on one zero, their energies agreed within 0.13 meV per atom in nine of ten, but about one magnetic run in fifty ended in another state."}, "notes": ["The moments are spins alone, and a site's is that within a sphere whose radius is about 0.4 of its atom's shortest bond.", "The values with spin–orbit coupling rest on a further run, with no atom moved and the spins started along c. All the others leave it out.", "Without a U, the gap in r²SCAN+rVV10 of a compound with moments on an open d shell can be several times too narrow."], "caution": "Some of these results are doubtful; see the notes after them.", "values": {"magnetic_order": "antiferromagnetic", "kind_of_order_is_decided_in_this_method": false, "net_moment_μB_per_formula_unit": 0.0, "site_moments_μB": {"Mn": [3.72, -3.72], "Se": [0.03, -0.03]}, "with_spin_orbit": {"sizes_of_spin_moments_μB": {"Mn": 3.72}}, "without_it_on_the_same_k_points": {"sizes_of_spin_moments_μB": {"Mn": 3.72}}, "list_of_orders": [{"order": "parallel spins", "energy_meV_per_magnetic_atom": 0}, {"order": "the ground state's order (spins opposed in half of the Mn–Mn pairs at 6.52 Å and 3/4 at 7.38 Å)", "energy_meV_per_magnetic_atom": 1.7}, {"order": "spins opposed in half of the Mn–Mn pairs at 6.52 Å and all at 7.38 Å", "energy_meV_per_magnetic_atom": 3.0}, {"order": "spins opposed in half of the Mn–Mn pairs at 6.52 Å and half at 7.38 Å", "energy_meV_per_magnetic_atom": 3.5}, {"order": "spins opposed in all of the Mn–Mn pairs at 6.52 Å and none at 7.38 Å", "energy_meV_per_magnetic_atom": 9.5}]}, "structure": {"cell": {"a": 7.388, "c": 7.801}, "sites": [["Tl", "2a", 0, 0, 0], ["Tl", "2c", 0, 0.5, 0.25], ["Mn", "2b", 0, 0, 0.5], ["Ga", "2d", 0, 0.5, 0.75], ["Se", "8g", 0.1625, 0.2617, 0.6045]], "relaxed_in": "r²SCAN+rVV10", "starting_structure": "a calculated one from the Alexandria database"}, "ground_state": {"method": "r²SCAN+rVV10", "program": "dft", "energy_above_hull_meV_per_atom": 71}, "notes_on_the_results": {"notes": ["By their coarse meshes of k-points, the list's energies can be several meV off.", "The magnetic order is undecided, since the lowest states are too close to rank with confidence. One of them has a net moment of 4.0 μB per formula unit, and the values are for another. Spins are opposed in half of the Mn–Mn pairs at 6.52 Å and in 3/4 at 7.39 Å. With its spins parallel, the net moment is 4.00 μB per formula unit, which counts the spin outside the spheres too.", "This is the lowest state found from five collinear starts. The list's distances and energies, per Mn, are from rougher runs with fewer k-points, on the structure relaxed from parallel spins. With the two compared states relaxed and with the full k-points, this state lies 0.5 meV per Mn below parallel spins. The gap depends on the order: in r²SCAN+rVV10 and on the same k-points, another state, with a net moment of 4.0 μB per formula unit, has a gap that is 0.15 eV narrower.", "In its magnetic order, a distortion strains the crystal by up to 0.2% and shifts atoms by up to 0.05 Å, which is averaged out in the structure that is given.", "The ground state's band edges weren't searched for again with spin–orbit coupling, so its gap with that may be too wide."]}}